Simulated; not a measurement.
{"title": "Zn in place of Al, by its depth in AlSb(110)", "sort": "surface segregation", "process": "epitaxy on AlSb from the vapour, or its doping, pretreatment or contamination", "equation": "Zn (deep) + Al (shallow) → Zn (shallow) + Al (deep)", "surface": "AlSb(110): unreconstructed, and the face of cleavage rather than the usual one of growth. It is clean.", "series": [{"series": "surface segregation, as the crystal changes (dopant: Zn; its sublattice: cation sites; face: (110); cover: none)", "what_changes": "the crystal", "here": "AlSb"}, {"series": "surface segregation, as the dopant changes (its sublattice: cation sites; crystal: AlSb; face: (110); cover: none)", "what_changes": "the dopant", "here": "Zn"}], "method": {"slab": "The slab has 9 atomic layers, and was built at the bulk's r²SCAN+rVV10 lattice constants. Its lowest layer is held, as is the underside's ending of H. The top's reconstruction and cover were chosen, and weren't tested against others. The dopant was relaxed from the lattice's sites. No other form, such as an interstitial, was searched for. For this record DFT relaxed all but the 24 held atoms of the slab's 120 (Al₅₃ZnSb₅₄H₁₂), in a periodic cell of 13.06 by 12.32 Å at 90° (1.61 nm²) that is 32.5 Å high.", "dft": "Plane-wave PAW DFT in our DFT code, with a cutoff of 510 eV (around which the plane waves fade out), a 2×2 mesh of k-points shifted from Γ by 0.5 and 0.5 of a step, Gaussian smearing of 0.02 eV and a dipole correction. Structures were converged on r²SCAN+rVV10's own forces, to 0.03 eV/Å unless a doubt says otherwise, by our optimiser, in which a learned potential only chooses the next point. Each energy is then a single point with a search for lower electronic states, magnetic ones included. The values in HSE06-D3(BJ), rev-vdW-DF2 and RPBE are such single points on r²SCAN+rVV10's structures, and not those methods' own minima or saddles. RPBE has no dispersion term, so can put a state that dispersion binds, as it does a large adsorbed molecule, far too high.", "search": "Each slab was relaxed by DFT from the built lattice, with no search for rebuilt forms, so a lower form may exist.", "warnings": "The optimiser's points go through the program's interface for dynamics, which can warn of a trajectory's energy whenever the search jumps to an unrelated structure. A real change of electronic state at a given structure shows against its single point, and is then listed as a doubt."}, "known_errors": ["This sort of step missed our check against measurements. Against 6 measured segregation enthalpies on Si(001) and Ge(001), r²SCAN+rVV10 was off by 0.29 eV on average (53% of their mean size), and too low in 4. On the same structures the error was 0.30 eV (53%) in HSE06-D3(BJ), 0.26 eV (47%) in rev-vdW-DF2, 0.28 eV (51%) in RPBE. Of 9 differences over 0.3 eV between those cases, r²SCAN+rVV10 had the right sign in 8, and was off by 0.39 eV (72%) on average. The references are all one laboratory's, from growth that may not have reached equilibrium, and no compound was checked.", "On our structures, mostly of non-metals, VASP's single points repeated 133 of r²SCAN+rVV10's barriers to 0.008 eV on average (1% of their mean size), and 159 reaction energies to 0.012 eV (1%). A finer k-mesh moved such values by under 0.01 eV on average (under 1%), and by 0.17 eV at most.", "Segregation energies can depend more on the k-mesh than that average, where the dopant gives a carrier. A dopant can also give its carrier to the surface's own states, and its energy then needn't have levelled off by the deep reference's layer.", "Energies are electronic ones, extrapolated to no smearing, with no zero-point, thermal or entropy terms and no spin–orbit coupling. They hold for this slab and coverage, and the slab's size wasn't varied for this case."], "values": [{"quantity": "segregation energy to the top atomic layer", "definition": "The neutral slab's energy with the Zn atom there, less that with it in the sixth atomic layer, so it's negative where the shallower site is favoured. There is one Zn atom to 161 Å² of the face, so neither state is the dilute bulk's.", "eV": {"r²SCAN+rVV10": -0.39, "HSE06-D3(BJ)": -0.6, "rev-vdW-DF2": -0.25, "RPBE": -0.3}, "agreement": "The slab's 3 methods with dispersion agree on the sign, and span 0.35 eV, or 90% of r²SCAN+rVV10's value. RPBE, without dispersion, has the same sign as r²SCAN+rVV10."}, {"quantity": "segregation energy to the second atomic layer", "definition": "As for the value before, at this site.", "eV": {"r²SCAN+rVV10": 0.03, "HSE06-D3(BJ)": 0.01, "rev-vdW-DF2": 0.04, "RPBE": 0.04}, "agreement": "The slab's 3 methods with dispersion agree on the sign, and span 0.03 eV."}, {"quantity": "segregation energy to the third atomic layer", "definition": "As for the value before, at this site.", "eV": {"r²SCAN+rVV10": -0.03, "HSE06-D3(BJ)": -0.05, "rev-vdW-DF2": 0.0, "RPBE": 0.02}, "agreement": "The slab's 3 methods with dispersion span 0.05 eV."}, {"quantity": "segregation energy to the fourth atomic layer", "definition": "As for the value before, at this site.", "eV": {"r²SCAN+rVV10": -0.01, "HSE06-D3(BJ)": -0.02, "rev-vdW-DF2": -0.01, "RPBE": 0.0}, "agreement": "The slab's 3 methods with dispersion agree on the sign, and span 0.01 eV."}], "notes": ["HSE06-D3(BJ)'s values are less sure, since the program warned of the state “Zn in the second atomic layer”, the state “Zn in the third atomic layer”, the state “Zn in the fourth atomic layer” and the state “Zn in the sixth atomic layer” (gap may close)."], "states": {"about": "All of these are r²SCAN+rVV10's, unless a key names another method. An atom's number is its place in the cell, and a bonded neighbour is any atom within about 1.3 times the sum of the covalent radii, which at a saddle can be a mere contact. Atoms' moments are Hirshfeld's. A slab's gap and edges are those of the whole thin slab at its k-points, surface states and underside included, so they aren't the material's own. Those points omit Γ, so they can overstate even the slab's gap, and serve only to compare states. The dipole is the whole cell's, and is positive where its positive end is on top.", "each": [{"state": "Zn in the top atomic layer", "formula": "Al₅₃ZnSb₅₄H₁₂", "forms_relaxed_by_dft": 1, "bonded_neighbours_Å": {"Zn8": "Sb4 2.55, Sb20 2.59, Sb5 2.68"}, "bader_charges_e": {"Zn8": 0.32}, "moments_muB": {"cell": 1.0, "Sb5": 0.57}, "gap_eV": {"r²SCAN+rVV10": 0.51, "HSE06-D3(BJ)": 0.8}, "band_edges_from_the_vacuum_eV": {"r²SCAN+rVV10": {"highest_filled": -5.19, "lowest_empty": -4.68}, "HSE06-D3(BJ)": {"highest_filled": -5.32, "lowest_empty": -4.51}}, "dipole_e_Å": 0.14, "positions_Å": "Sb4 2.08 4.26 25.17; Sb5 6.45 4.69 24.77; Zn8 4.00 5.69 24.32; Sb20 4.37 7.62 22.63"}, {"state": "Zn in the second atomic layer", "formula": "Al₅₃ZnSb₅₄H₁₂", "forms_relaxed_by_dft": 1, "bonded_neighbours_Å": {"Zn16": "Sb4 2.65, Sb13 2.66, Sb14 2.66, Sb28 2.69"}, "bader_charges_e": {"Zn16": 0.33}, "moments_muB": {"cell": 0.94}, "gap_eV": {"r²SCAN+rVV10": 0.05, "HSE06-D3(BJ)": 0.12}, "band_edges_from_the_vacuum_eV": {"HSE06-D3(BJ)": {"highest_filled": -5.46, "lowest_empty": -5.34}}, "dipole_e_Å": -0.07, "positions_Å": "Sb4 2.18 4.45 25.14; Sb13 0.05 1.56 22.61; Sb14 4.30 1.56 22.61; Zn16 2.18 3.14 22.83; Sb28 2.18 4.53 20.52"}, {"state": "Zn in the third atomic layer", "formula": "Al₅₃ZnSb₅₄H₁₂", "forms_relaxed_by_dft": 1, "bonded_neighbours_Å": {"Zn32": "Sb44 2.63, Sb29 2.63, Sb20 2.63, Sb28 2.64"}, "bader_charges_e": {"Zn32": 0.34}, "moments_muB": {"cell": 0.74}, "gap_eV": {"r²SCAN+rVV10": 0.03, "HSE06-D3(BJ)": 0.09}, "dipole_e_Å": 0.02, "positions_Å": "Sb20 4.36 7.69 22.57; Sb28 2.21 4.57 20.48; Sb29 6.50 4.57 20.48; Zn32 4.36 6.10 20.47; Sb44 4.35 7.60 18.31"}, {"state": "Zn in the fourth atomic layer", "formula": "Al₅₃ZnSb₅₄H₁₂", "forms_relaxed_by_dft": 1, "bonded_neighbours_Å": {"Zn40": "Sb28 2.62, Sb38 2.63, Sb37 2.63, Sb52 2.64"}, "bader_charges_e": {"Zn40": 0.35}, "moments_muB": {"cell": 0.51}, "gap_eV": {"r²SCAN+rVV10": 0.02, "HSE06-D3(BJ)": 0.08}, "dipole_e_Å": 0.09, "positions_Å": "Sb28 2.18 4.53 20.46; Sb37 0.04 1.50 18.26; Sb38 4.32 1.50 18.26; Zn40 2.18 3.03 18.31; Sb52 2.18 4.51 16.13"}, {"state": "Zn in the sixth atomic layer", "formula": "Al₅₃ZnSb₅₄H₁₂", "forms_relaxed_by_dft": 1, "bonded_neighbours_Å": {"Zn64": "Sb52 2.62, Sb62 2.63, Sb76 2.63, Sb61 2.63"}, "bader_charges_e": {"Zn64": 0.35}, "moments_muB": {"cell": 0.46}, "gap_eV": {"r²SCAN+rVV10": 0.01, "HSE06-D3(BJ)": 0.07}, "dipole_e_Å": 0.23, "positions_Å": "Sb52 2.18 4.52 16.07; Sb61 0.04 1.49 13.93; Sb62 4.32 1.49 13.93; Zn64 2.18 3.01 13.92; Sb76 2.18 4.50 11.75"}]}, "run_times": ["r²SCAN+rVV10 relaxation in our DFT code, with the learned potential PET-MAD choosing the steps, 5 runs (120 atoms): 344 to 1,301 s each on 32 vCPUs (AMD EPYC, Intel Xeon).", "r²SCAN+rVV10 single point in our DFT code, with a search for lower electronic states, 5 runs (120 atoms): 141 to 701 s each on 32 vCPUs (AMD EPYC, Intel Xeon).", "rev-vdW-DF2 single point in our DFT code, with a search for lower electronic states, 5 runs (120 atoms): 90 to 298 s each on 32 vCPUs (AMD EPYC, Intel Xeon).", "RPBE single point in our DFT code, with a search for lower electronic states, 5 runs (120 atoms): 95 to 254 s each on 32 vCPUs (AMD EPYC, Intel Xeon).", "HSE06-D3(BJ) single point in our DFT code, with a search for lower electronic states, 5 runs (120 atoms): 675 to 2,701 s each on 32 vCPUs (AMD EPYC, Intel Xeon)."]}